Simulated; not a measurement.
{"material": "amorphous SiO₂/largely crystalline HfO₂ with an oxide layer of 50% Be and 50% V", "family": "dipole layers between amorphous silica and largely crystalline hafnia", "design": {"dopant": "V", "codopant": "Be", "share": 50}, "added_cations_1e14_per_cm2": {"Be": 3.63, "V": 3.63}, "method": "Learned potentials made this structure. NEP89 quenched the two films, and PET-MAD relaxed them, and then, with every mass set to 25 u, melted the middle of the stack at 5000 K, held it at 3200 K for 4.5 ps, cooled it to 1400 K in 9 ps and then to 100 K, and relaxed it. r²SCAN at 500 eV (PAW, Γ point, dipole correction) then relaxed it for up to 12 steps, towards 0.12 eV/Å. Atoms tagged 0 stayed where the potentials put them, and those tagged 2 moved as one body. The undoped stacks' and crystalline oxides' values were calculated beforehand in the DFT code, with the same PAW files. A threshold shift is the vacuum step of a blank, which is the same stack with a layer of HfO₂, less this stack's.", "check_against_measurements": "This method missed its check: for six elements, differences between mean shifts were 0.32 V off, where 0.25 was allowed and predicting no change gives 0.44. That supports a large change's direction, and not its size. The other quantities are unchecked. No measured shift was compared for Be. No measured shift was compared for V.", "limits": "There is no silicon channel, gate metal or fixed charge, and the layer was put at the interface by hand. The potentials have no explicit long-range electrostatics. PET-MAD's energies favour large dipoles more than r²SCAN's do, so it probably exaggerates differences between layers. The slab's free faces can set its gap. The melt's height is fixed by an assumed volume for each oxide, which the added thickness mostly repeats.", "note": "This is one small glass. Its step scatters from glass to glass by 0.6 to 1.2 V, depending on the layer, so only the mean of many is a prediction. A state's shares are as the DFT code divides it among the atoms, and another division would give other shares.", "zero_of_the_shifts": "The blank only adds HfO₂ to HfO₂, which should shift nothing, yet its vacuum step lies 0.26 ± 0.05 V from that of the stack with no layer, for an unknown cause. So the zero of these shifts is unsure by about that much, and those from the blank were mostly more negative than the measured ones.", "threshold_shift_of_all_cells_V": {"mean": 0.004, "standard_error": 0.084, "cells": 123, "mean_from_the_stack_with_no_layer": 0.261}, "r2SCAN": {"vacuum_step_hafnia_less_silica_eV": -1.859, "slab_gap_eV": 2.351, "highest_filled_state_shares": {"O": 0.95, "Si": 0.03, "Hf": 0.0, "Be": 0.02, "V": 0.0}, "lowest_empty_state_shares": {"O": 0.26, "Si": 0.0, "Hf": 0.04, "Be": 0.0, "V": 0.7}, "threshold_shift_V": 0.471, "largest_force_left_eV_per_angstrom": 0.069, "dopants": {"Be": {"effective_coordination_number": 3.29, "oxygen_bond_angstrom": 1.585, "share_of_its_oxygens_on_Si": 0.27, "share_of_its_oxygens_on_Hf": 0.73}, "V": {"effective_coordination_number": 3.87, "oxygen_bond_angstrom": 1.728, "share_of_its_oxygens_on_Si": 0.2, "share_of_its_oxygens_on_Hf": 0.53}}, "Si_O_Si_bridges": 44, "oxygens_on_one_Si": 8, "O_O_bonds": 0}, "structure_from_the_learned_potentials": {"cell_angstrom": [10.5, 10.5, 29.0], "elements": "O O O Si O O Si Si O O O O O O Si O O Si Si O O O Si O O Si Si Si Si O O O Si Si O O O O O O O O O Si O Si O O O O O O Si Si Si O Si O Si O Si O O Si O Si Si O O O O O O O Hf O O O Hf O O O Hf O O O O Hf Hf Hf O Hf Hf Hf O Hf Hf O Hf O Hf Hf O O O Hf Hf O O O O O Hf O O O Hf O O O Hf Hf O Hf O Hf Hf O O O O O O O O O Hf O O O O O O O O O O O Be Be O V O V O O O O O V V O O Be O Be", "tags": "0010101110110011100001100000111101010111100011001100110001111111000011002121222112111212221121211121112122122111121222122221211111122211222212121111111111111111111111", "positions_angstrom": [[1.993, 1.491, 8.959], [4.124, 2.274, 7.562], [1.568, 9.415, 12.264], [9.264, 4.665, 6.038], [8.6, 8.723, 9.961], [5.684, 2.677, 5.531], [4.751, 9.83, 9.601], [3.792, 4.103, 11.211], [8.104, 0.645, 10.468], [8.797, 4.752, 7.592], [7.103, 9.246, 12.072], [1.04, 5.735, 9.75], [2.145, 7.383, 8.022], [10.11, 0.345, 8.714], [6.541, 5.273, 10.807], [9.652, 8.464, 12.679], [3.57, 3.591, 9.71], [0.971, 0.713, 7.952], [4.201, 2.12, 5.956], [4.209, 0.537, 5.594], [8.827, 8.846, 6.047], [4.283, 2.826, 12.057], [8.723, 10.208, 9.286], [0.707, 1.694, 6.669], [6.186, 9.282, 6.027], [2.077, 8.446, 6.789], [9.853, 7.606, 6.357], [4.667, 9.713, 6.415], [4.81, 1.342, 11.761], [3.746, 8.368, 13.222], [7.506, 4.37, 11.741], [6.707, 4.741, 9.264], [0.854, 7.152, 8.987], [8.935, 3.685, 11.361], [7.365, 2.613, 7.661], [4.978, 5.207, 11.224], [4.688, 10.034, 8.004], [3.561, 9.17, 10.516], [1.098, 6.778, 12.243], [0.616, 8.228, 10.2], [3.786, 0.355, 12.52], [10.065, 7.369, 7.984], [2.804, 2.816, 5.383], [7.881, 3.848, 8.579], [4.933, 0.842, 10.213], [7.546, 0.353, 11.966], [1.689, 9.894, 7.394], [1.978, 3.761, 7.66], [10.194, 4.636, 11.678], [7.088, 6.776, 10.988], [3.549, 8.567, 6.114], [7.71, 10.076, 8.051], [3.173, 9.393, 12.104], [1.05, 5.435, 11.362], [2.926, 2.761, 8.529], [8.186, 3.61, 5.365], [1.425, 3.113, 6.275], [5.982, 8.817, 9.796], [9.48, 9.834, 16.062], [8.569, 0.274, 13.213], [7.21, 8.333, 10.708], [9.138, 2.369, 12.239], [6.316, 1.308, 12.344], [0.502, 8.249, 11.861], [9.304, 6.249, 5.621], [7.235, 2.443, 6.039], [7.643, 9.903, 6.44], [7.726, 0.898, 5.748], [8.853, 3.335, 9.772], [2.386, 4.621, 11.779], [0.268, 4.088, 5.704], [0.856, 7.983, 5.806], [8.362, 4.798, 23.583], [9.463, 8.387, 19.993], [1.818, 3.046, 23.207], [9.906, 0.653, 15.232], [8.36, 1.299, 23.579], [0.347, 10.047, 21.822], [9.733, 8.296, 22.108], [8.191, 9.209, 15.23], [9.496, 1.256, 19.936], [0.345, 3.048, 21.82], [5.534, 8.343, 18.111], [5.497, 4.611, 15.391], [9.445, 4.821, 19.874], [3.07, 10.054, 21.624], [1.753, 1.229, 19.875], [1.819, 10.047, 23.209], [1.819, 6.545, 23.203], [7.07, 6.546, 23.211], [5.38, 1.944, 16.057], [3.124, 2.902, 19.429], [4.485, 8.298, 22.105], [2.893, 10.076, 19.488], [3.113, 8.299, 23.575], [8.216, 9.999, 19.348], [3.178, 6.593, 19.552], [3.966, 4.72, 20.04], [7.066, 3.046, 23.208], [3.315, 0.202, 15.512], [8.082, 2.973, 19.514], [8.439, 6.674, 19.468], [0.67, 1.298, 23.635], [1.873, 8.302, 19.425], [3.113, 4.796, 23.573], [9.733, 1.297, 22.108], [0.375, 1.454, 18.408], [5.922, 8.3, 23.635], [5.595, 3.046, 21.817], [1.317, 3.384, 18.774], [1.619, 10.26, 17.769], [4.825, 6.436, 18.35], [5.526, 1.176, 18.093], [3.072, 6.548, 21.619], [5.686, 8.088, 16.13], [5.598, 6.548, 21.821], [4.48, 1.296, 22.108], [0.672, 4.799, 23.633], [4.313, 8.321, 19.976], [8.321, 10.047, 21.624], [7.068, 10.047, 23.207], [9.731, 4.797, 22.108], [8.363, 8.297, 23.581], [0.088, 4.803, 18.044], [0.672, 8.294, 23.634], [4.013, 8.804, 15.132], [1.153, 8.0, 17.518], [0.528, 4.531, 16.06], [1.27, 1.916, 16.473], [4.41, 1.308, 19.966], [6.816, 4.949, 19.96], [8.32, 6.547, 21.625], [0.347, 6.546, 21.813], [5.921, 4.797, 23.632], [7.032, 1.167, 19.547], [0.545, 2.729, 13.984], [4.484, 4.796, 22.103], [5.919, 1.296, 23.634], [3.066, 3.042, 21.62], [3.112, 1.298, 23.583], [9.833, 6.703, 17.974], [8.317, 3.05, 21.623], [9.408, 2.997, 17.997], [5.599, 10.048, 21.815], [7.082, 8.234, 19.362], [4.35, 9.939, 18.052], [1.769, 6.006, 18.255], [2.81, 7.928, 16.475], [6.668, 9.363, 15.725], [4.757, 0.767, 15.245], [3.434, 1.724, 17.75], [1.346, 3.222, 15.376], [6.474, 3.191, 18.23], [4.537, 3.552, 16.052], [5.638, 10.129, 14.841], [4.294, 4.098, 17.678], [7.219, 5.879, 17.737], [6.78, 10.065, 17.545], [8.35, 2.736, 14.755], [5.996, 4.99, 18.456], [9.381, 1.848, 13.975], [0.072, 8.682, 16.028], [3.036, 3.54, 15.071], [2.538, 0.755, 16.77], [9.392, 10.362, 17.665], [8.69, 9.223, 13.577]]}, "structure_after_r2SCAN": {"cell_angstrom": [10.5, 10.5, 29.0], "elements": "O O O Si O O Si Si O O O O O O Si O O Si Si O O O Si O O Si Si Si Si O O O Si Si O O O O O O O O O Si O Si O O O O O O Si Si Si O Si O Si O Si O O Si O Si Si O O O O O O O Hf O O O Hf O O O Hf O O O O Hf Hf Hf O Hf Hf Hf O Hf Hf O Hf O Hf Hf O O O Hf Hf O O O O O Hf O O O Hf O O O Hf Hf O Hf O Hf Hf O O O O O O O O O Hf O O O O O O O O O O O Be Be O V O V O O O O O V V O O Be O Be", "tags": "0010101110110011100001100000111101010111100011001100110001111111000011002121222112111212221121211121112122122111121222122221211111122211222212121111111111111111111111", "positions_angstrom": [[1.993, 1.491, 8.959], [4.124, 2.274, 7.562], [1.816, 9.287, 12.327], [9.264, 4.665, 6.038], [8.643, 8.688, 9.92], [5.684, 2.677, 5.531], [4.87, 9.734, 9.567], [3.862, 4.034, 11.187], [8.182, 0.614, 10.51], [8.797, 4.752, 7.592], [7.068, 9.205, 11.95], [1.047, 5.722, 9.727], [2.145, 7.383, 8.022], [10.11, 0.345, 8.714], [6.607, 5.208, 10.861], [9.842, 8.448, 12.562], [3.632, 3.6, 9.668], [0.971, 0.713, 7.952], [4.201, 2.12, 5.956], [4.209, 0.537, 5.594], [8.827, 8.846, 6.047], [4.365, 2.717, 11.958], [8.737, 10.194, 9.282], [0.707, 1.694, 6.669], [6.186, 9.282, 6.027], [2.077, 8.446, 6.789], [9.853, 7.606, 6.357], [4.667, 9.713, 6.415], [4.968, 1.253, 11.748], [4.123, 8.22, 13.116], [7.574, 4.263, 11.766], [6.719, 4.709, 9.305], [0.854, 7.152, 8.987], [9.026, 3.643, 11.345], [7.365, 2.613, 7.661], [5.047, 5.138, 11.295], [4.688, 10.034, 8.004], [3.69, 9.102, 10.503], [1.271, 6.719, 12.196], [0.728, 8.248, 10.182], [3.986, 0.247, 12.527], [10.065, 7.369, 7.984], [2.804, 2.816, 5.383], [7.881, 3.848, 8.579], [5.164, 0.709, 10.228], [7.624, 0.245, 11.994], [1.689, 9.894, 7.394], [1.978, 3.761, 7.66], [10.229, 4.666, 11.666], [7.186, 6.703, 11.022], [3.549, 8.567, 6.114], [7.71, 10.076, 8.051], [3.411, 9.278, 12.111], [1.124, 5.381, 11.324], [2.926, 2.761, 8.529], [8.186, 3.61, 5.365], [1.425, 3.113, 6.275], [6.036, 8.622, 9.652], [10.296, 9.575, 15.845], [8.716, 0.198, 13.191], [7.254, 8.251, 10.636], [9.427, 2.346, 12.211], [6.444, 1.265, 12.427], [0.718, 8.202, 11.826], [9.304, 6.249, 5.621], [7.235, 2.443, 6.039], [7.643, 9.903, 6.44], [7.726, 0.898, 5.748], [8.886, 3.322, 9.756], [2.43, 4.511, 11.74], [0.268, 4.088, 5.704], [0.856, 7.983, 5.806], [9.254, 4.489, 23.358], [10.342, 8.085, 19.753], [2.71, 2.736, 22.982], [10.611, 0.266, 14.798], [9.252, 0.99, 23.354], [1.239, 9.738, 21.597], [10.625, 7.987, 21.883], [8.919, 8.959, 15.176], [10.36, 0.945, 19.73], [1.237, 2.739, 21.595], [6.358, 8.05, 17.917], [6.246, 4.279, 15.067], [10.329, 4.521, 19.658], [3.962, 9.744, 21.399], [2.624, 0.946, 19.697], [2.711, 9.737, 22.984], [2.711, 6.236, 22.978], [7.962, 6.237, 22.986], [6.154, 1.644, 15.834], [3.979, 2.604, 19.213], [5.377, 7.989, 21.881], [3.735, 9.774, 19.284], [4.005, 7.989, 23.35], [9.08, 9.704, 19.123], [4.043, 6.273, 19.321], [4.83, 4.412, 19.817], [7.958, 2.737, 22.983], [4.089, -0.11, 15.349], [8.936, 2.665, 19.298], [9.303, 6.365, 19.241], [1.562, 0.988, 23.41], [2.734, 7.992, 19.247], [4.005, 4.487, 23.349], [10.625, 0.987, 21.883], [1.241, 1.173, 18.223], [6.814, 7.991, 23.411], [6.487, 2.736, 21.593], [2.18, 3.077, 18.538], [2.436, 9.958, 17.61], [5.725, 6.115, 18.16], [6.359, 0.886, 17.858], [3.964, 6.239, 21.395], [6.462, 7.771, 15.964], [6.49, 6.239, 21.596], [5.372, 0.987, 21.883], [1.564, 4.49, 23.408], [5.178, 8.009, 19.752], [9.213, 9.738, 21.4], [7.96, 9.738, 22.983], [10.623, 4.488, 21.883], [9.255, 7.987, 23.356], [0.942, 4.492, 17.818], [1.564, 7.985, 23.409], [4.754, 8.511, 14.967], [1.952, 7.712, 17.363], [1.312, 4.164, 15.839], [1.997, 1.535, 16.218], [5.283, 1.026, 19.736], [7.696, 4.646, 19.728], [9.212, 6.238, 21.4], [1.239, 6.237, 21.589], [6.813, 4.487, 23.408], [7.895, 0.858, 19.313], [1.144, 2.412, 13.748], [5.376, 4.487, 21.879], [6.811, 0.987, 23.409], [3.958, 2.733, 21.396], [4.004, 0.989, 23.358], [10.685, 6.391, 17.749], [9.209, 2.741, 21.399], [10.254, 2.696, 17.802], [6.491, 9.738, 21.59], [7.968, 7.924, 19.093], [5.181, 9.658, 17.854], [2.608, 5.688, 18.066], [3.648, 7.628, 16.391], [7.411, 9.091, 15.648], [5.52, 0.464, 15.036], [4.225, 1.436, 17.53], [2.054, 2.843, 15.098], [7.341, 2.877, 18.005], [5.298, 3.248, 15.785], [6.39, 9.8, 14.688], [5.182, 3.796, 17.426], [8.117, 5.514, 17.48], [7.582, 9.772, 17.323], [9.102, 2.481, 14.862], [6.879, 4.666, 18.207], [9.89, 1.642, 13.805], [0.892, 8.424, 15.854], [3.754, 3.167, 14.85], [3.327, 0.472, 16.575], [10.22, 10.148, 17.426], [9.159, 9.243, 13.604]]}, "run_times": ["melt and quench of 2 cells with the learned potential PET-MAD, 64 runs (166 atoms): 1,975 to 5,824 s each on 4 vCPUs (AMD EPYC, Intel Xeon).", "r²SCAN relaxation, 127 runs (166 atoms): 112 to 1,187 s each on 16 vCPUs (AMD EPYC, Intel Xeon).", "HSE06 single point, 4 runs (166 atoms): 580 to 856 s each on 16 vCPUs (AMD EPYC, Intel Xeon)."]}